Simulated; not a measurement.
{"formula": "Li2BeCl4", "space_group": "I-42m", "property": "Bader charges", "method": {"name": "r²SCAN, with Bader's analysis of the density", "program": "our DFT code", "known_error": "In our tests on over 100 crystals, our DFT code's and VASP's mean charges of an element differed by 0.01 e in the median, and by about 0.3 e at most, in perchlorates, where our DFT code's match a calculation with all the electrons."}, "notes": ["A Bader charge is not an oxidation state: in a salt it's usually smaller, and in an alloy it also counts how the atoms share the space.", "Our own script averages the atoms' charges, and gives any maximum of the density on a bond between two like atoms of a non-metal or metalloid to those atoms.", "The remaining notes are on the crystal's structure and ground state.", "The gap of a halide in r²SCAN is typically 25 to 35% too narrow, by our tests."], "caution": "The crystal's structure or ground state is in some doubt; see the notes after the results.", "structure": {"cell": {"a": 5.647, "c": 9.513}, "sites": [["Li", "4d", 0, 0.5, 0.25], ["Be", "2a", 0, 0, 0], ["Cl", "8i", 0.2118, 0.2118, 0.1184]], "relaxed_in": "r²SCAN", "starting_structure": "a calculated one from the Open Quantum Materials Database"}, "values": {"mean_charges_e": {"Li": 0.9, "Be": 1.72, "Cl": -0.88}, "mean_basin_volumes_Å3": {"Li": 3.7, "Be": 1.8, "Cl": 35.1}}, "ground_state": {"method": "r²SCAN", "program": "our DFT code", "energy_above_hull_meV_per_atom": 6, "magnetic_order": "none"}, "notes_on_the_results": {"notes": ["The remaining notes are on the crystal's structure and ground state.", "The crystal lies 6 meV per atom above another structure of this formula, one from the Materials Project in space group Pnma."]}, "run_times": {"this_property": ["Our DFT code, r²SCAN single point with Bader charges (7 atoms, 245 k-points): 9 s on 4 vCPUs (Intel Xeon)."]}}